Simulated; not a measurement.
{"formula": "WCrNi14", "space_group": "P4/mmm", "property": "Bader charges", "method": {"name": "r²SCAN, with Bader's analysis of the density", "program": "our DFT code", "known_error": "In our tests on over 100 crystals, our DFT code's and VASP's mean charges of an element differed by 0.01 e in the median, and by about 0.3 e at most, in perchlorates, where our DFT code's match a calculation with all the electrons."}, "notes": ["Sites are numbered by element in the order of the structure's list, and are given only where an element's atoms differ by 0.05 e or more.", "A Bader charge is not an oxidation state: in a salt it's usually smaller, and in an alloy it also counts how the atoms share the space.", "Our own script averages the atoms' charges, and gives any maximum of the density on a bond between two like atoms of a non-metal or metalloid to those atoms.", "Electrons between the atoms, as in an electride, count as an atom's unless the density has a maximum there.", "The values leave out spin–orbit coupling.", "The remaining notes are on the crystal's structure and ground state.", "r²SCAN puts the magnetic metals Cr, Fe and Co too low in energy beside many of their compounds, so one that has been made can seem unstable, most of all where that element is among its competing phases.", "r²SCAN can give a metal moments that are too large, or that the real one lacks, and can choose the wrong order."], "caution": "The crystal's structure or ground state is in some doubt; see the notes after the results.", "values": {"mean_charges_e": {"W": 0.81, "Cr": 0.9, "Ni": -0.12}, "charges_of_unlike_sites_e": {"Ni1": 0.04, "Ni2": -0.02, "Ni3": -0.01, "Ni4": -0.27, "Ni5": -0.15}, "mean_basin_volumes_Å3": {"W": 13.2, "Cr": 9.6, "Ni": 10.9}}, "structure": {"cell": {"a": 4.991, "c": 7.014}, "sites": [["W", "1a", 0, 0, 0], ["Cr", "1c", 0.5, 0.5, 0], ["Ni", "1b", 0, 0, 0.5], ["Ni", "1d", 0.5, 0.5, 0.5], ["Ni", "2e", 0, 0.5, 0.5], ["Ni", "2f", 0, 0.5, 0], ["Ni", "8r", 0.25, 0.25, 0.2543]], "relaxed_in": "r²SCAN", "starting_structure": "a calculated one from the Alexandria database"}, "ground_state": {"method": "r²SCAN", "program": "our DFT code", "energy_above_hull_meV_per_atom": 36, "magnetic_order": "ferrimagnetic", "kind_of_order_is_decided_in_this_method": false}, "notes_on_the_results": {"notes": ["The remaining notes are on the crystal's structure and ground state.", "The magnetic order is undecided, since the lowest states are too close to rank with confidence."]}, "run_times": {"this_property": ["Our DFT code, r²SCAN single point with Bader charges (16 atoms, 1,210 k-points, spin-polarised): 1.9 min on 16 vCPUs (AMD EPYC)."]}}